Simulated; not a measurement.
{"formula": "InGaP2", "space_group": "I-42d", "property": "point defect", "of": {"defect": "Mg on In's site"}, "method": {"name": "HSE06 supercell at one k-point, with the atoms held where r²SCAN left them after a search in PBEsol, and corrected for its size", "program": "VASP 6.6.1, with our DFT code for the band gap and the permittivities, and pydefect 0.10.1 for the correction", "known_error": "Only two deep acceptors' levels were checked, which were 0.06 and 0.13 eV deeper than measured."}, "notes": ["Charges from +1 to −1 were calculated, in a supercell of 48 atoms whose images lie 10.6 Å apart. There, at one mean-value k-point, away from Γ, VASP relaxed eight defect structures with PBEsol, and then, with r²SCAN, the best at each charge that the defect held. A relaxation stops, often at its first step in the second functional, once it is predicted to gain under 4 meV more in the first or 8 meV in the second, and that gain is counted. One that runs out of steps may have up to 50 meV left. The size correction (after Kumagai and Oba) uses a static permittivity of 12.1 to 12.2 by axis.", "Only the nearest neighbours are listed, so longer bonds may be left out.", "A shallow level's depth isn't the hybrid's own, since the model takes its mass and permittivity from the study in r²SCAN.", "The remaining notes are on the crystal's structure and ground state.", "The gap in r²SCAN is typically 20 to 30% too narrow, by our tests."], "caution": "Some of these results are doubtful; see the notes after them.", "structure": {"cell": {"a": 5.69, "c": 11.279}, "sites": [["In", "4a", 0, 0, 0], ["Ga", "4b", 0, 0, 0.5], ["P", "8d", 0.2771, 0.25, 0.125]], "relaxed_in": "r²SCAN", "starting_structure": "a calculated one from the Alexandria database"}, "values": {"host_band_gap_eV": 1.97, "stable_charges": [0, -1], "transition_levels": [{"charges": "0/-1", "above_valence_band_eV": 0.04, "below_conduction_band_eV": 1.93, "kind": "shallow acceptor"}]}, "ground_state": {"method": "r²SCAN", "program": "our DFT code", "energy_above_hull_meV_per_atom": 12, "magnetic_order": "none"}, "notes_on_the_results": {"notes": ["VASP then ran HSE06 on two of the defect's structures and on the perfect cell, with the atoms held. Those are the states that were stable in r²SCAN or might become so, and the hybrid hasn't tested any other charge. The valence-band top is the perfect cell's highest level, moved by r²SCAN's step from its k-point to the true top, and the gap of 2.0 eV is HSE06's by our DFT code.", "As the Fermi level rises through the gap, the defect's charge goes from 0 to −1. (0/−1) is shallow: no deeper state of its hole was found, and a hydrogen-like model with a calculated band mass of 0.44 free-electron masses binds it by roughly 0.04 eV. No positive state was found to be stable in the gap.", "Counting from the valence-band top, the study from r²SCAN's energies, in the same gap, has (0/−1) shallow, about 0.04 eV from the valence-band top by a hydrogen-like model.", "At a charge of −1, it has 4 P at 2.51 Å, where In had 4 P at 2.55 Å.", "In HSE06 some of the charge is in a band at a charge of 0, so that state is left out.", "These further numbers aren't settled. A state at a charge of 0 isn't counted, since some of the charge is in a band. If it is counted, then by HSE06's own states, at 0 and −1, (0/−1) lies 0.15 eV above the valence-band top. The energy of so spread a hole depends on the cell. At its one k-point, the perfect crystal's highest filled level lies 0.17 eV below the valence-band top, and the hole gains up to 0.12 eV by exchange with itself.", "The remaining notes are on the crystal's structure and ground state.", "Learned potentials relaxed some other structures of this formula and put them higher, and DFT didn't calculate them, so one may still be lower."]}, "run_times": {"this_property": ["Our DFT code, r²SCAN single point (8 atoms, 75 k-points): 7 s on 4 vCPUs (AMD EPYC).", "Our DFT code, HSE06 single point with band energies (8 atoms, 75 k-points, bands at 3 k-points): 41 s on 16 vCPUs (Intel Xeon).", "Our DFT code, r²SCAN single point with band energies (8 atoms, 5×5×5 k-mesh, bands at 4 k-points): 5 s on 4 vCPUs (AMD EPYC).", "Our DFT code, r²SCAN DFPT Γ-point phonons, permittivity and Born charges with their ground state (8 atoms, 75 k-points, 8×8×8 k-mesh for the density and further k-points of its own for the field's response): 34 s on 16 vCPUs (AMD EPYC).", "pydefect, finite-size charge corrections, 8 runs: 2 to 3 s each on 4 vCPUs, summing to 17 s.", "Its runs, timed or not, include those on the perfect crystal, and the semilocal search for the defect's structures."]}}